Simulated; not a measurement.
{"formula": "YScW2N6", "space_group": "C2/c", "property": "effective masses", "method": {"name": "r²SCAN without spin–orbit coupling or phonons, as the bare bands' conductivity masses, averaged over each edge's carriers at 300 K", "program": "The DFT code and BoltzTraP2 26.3.1", "known_error": "In our tests against HSE06 with spin–orbit coupling, r²SCAN's mean masses were 8% off for the electrons of 12 semiconductors and 13% off for the holes of nine, which were mostly too light."}, "notes": ["A carrier's mass is the harmonic mean over directions.", "The distance to the next band is the least at one k-point, among the states within 0.1 eV of the edge.", "Coordinates of k are in the reciprocal axes of the conventional cell.", "The remaining notes are on the crystal's structure and ground state.", "The gap in r²SCAN is typically 20 to 30% too narrow, by our tests."], "structure": {"cell": {"a": 11.277, "b": 9.448, "c": 6.204, "beta": 114.81}, "sites": [["Y", "4e", 0, 0.0959, 0.25], ["Sc", "4e", 0, 0.7289, 0.25], ["W", "8f", 0.2064, 0.4146, 0.187], ["N", "8f", 0.1131, 0.1084, 0.6708], ["N", "8f", 0.1223, 0.2504, 0.1483], ["N", "8f", 0.145, 0.462, 0.8657]], "relaxed_in": "r²SCAN", "starting_structure": "a calculated one from the Alexandria database"}, "values": {"electron_mass_mₑ": 1.3, "electron_masses_by_direction_mₑ": {"at 6° from [10−1]": 0.76, "at 28° from the normal to the ab plane": 1.6, "along b": 3.0}, "electron_density_of_states_mass_mₑ": 2.2, "effective_density_of_conduction_states_at_300_K_per_cm3": 8.2e+19, "conduction_bottom_at": "near k = (0, 0.67, 0)", "distance_to_the_next_conduction_band_eV": 0.53, "hole_mass_mₑ": 1.1, "hole_masses_by_direction_mₑ": {"at 15° from the normal to the ab plane": 0.68, "at 15° from a": 1.3, "along b": 1.8}, "hole_density_of_states_mass_mₑ": 1.7, "effective_density_of_valence_states_at_300_K_per_cm3": 5.3e+19, "valence_top_at": "near k = (0, 0.33, 0)", "distance_to_the_next_valence_band_eV": 0.15}, "ground_state": {"method": "r²SCAN", "program": "dft", "energy_above_hull_meV_per_atom": 35, "magnetic_order": "none"}, "run_times": {"this_property": ["r²SCAN single point with band energies, 5 runs (20 atoms, 32 k-points): from 11 s (bands at 56 k-points) to 24 s (bands at 320 k-points) on 16 vCPUs (AMD EPYC), summing to 95 s.", "r²SCAN single point with band energies (20 atoms, 32 k-points, bands at 2 k-points): 10 s on 4 vCPUs (AMD EPYC).", "BoltzTraP2, band interpolation and Boltzmann transport (20 atoms, 6 bands, 571 irreducible k-points): 6 s on 4 vCPUs (AMD EPYC).", "Together these used 26 vCPU-minutes."]}}